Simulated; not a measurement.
{"material": "HfSi on Ga₂AsSb(110)", "family": "semiconductors under one contact", "design": {"semiconductor": "Ga2AsSb", "face": "(110)", "contact": "HfSi"}, "name": "HfSi on Ga₂AsSb(110)", "semiconductor": "Ga2AsSb", "semiconductor_face": "(110)", "contact": "HfSi", "contact_structure": "FeB type", "contact_space_group": "Pnma", "spin": "none, so any magnetic order is left out", "terminating_element": null, "segregated_element": null, "method": "Periodic cells of alternating semiconductor and contact, each with two interfaces and its own orientation of the contact, which takes the strain. The learned potential PET-MAD chose each cell's endings and arrangement. Our DFT code then relaxed all but the semiconductor's middle in r²SCAN (PAW, 480 eV). A barrier joins r²SCAN's Fermi level to the bulk's HSE06 band edges through the electrostatic potential in that middle, with spin–orbit coupling in the valence edge. It and the interface energy are means of the cell's two interfaces. The interface energy is against the bulk semiconductor and the strained contact, whose strain energy is the learned potential's, at the chemical potentials given, which are in the middle of any range that is left free, and against the pure element for any added atoms. That with no reservoir has each cell at the potentials that favour it least, of those that the two crystals allow with the difference between the two mixed elements held as given. A relaxation has settled once its forces are under 0.12 eV/Å and the next step promises under 0.03 eV, or once they are under 0.35 eV/Å and two steps have gained under 0.03 eV.", "check_against_measurements": {"summary": "The calculated electron barriers were compared with 84 published values, for cleanly laid metals and a few silicides on 16 semiconductors, and their difference between two semiconductors under one contact was 0.42 eV off (root mean square), or 0.38 eV without two partly finished cases. Diamond, SiC, GaN and ZnO were then set aside, as their barriers had been 0.6 to 1.2 eV off in separate checks of changing the contact, and on the other eleven it was 0.30 eV off, against 0.58 eV for predicting none, with barriers that were 0.16 eV too low on average, and nearly 0.4 eV on ZnS, ZnTe and CdTe. The difference between two contacts on one III–V crystal was worse than predicting none, and so was that between two nitrides or other such compounds on Si or Ge. On Ge, counting a later comparison, six of the seven contacts that were calculated under 0.35 eV measure 0.49 to 0.60. The ordered alloys, InAs, GaSb, AlSb, AlP, BP, BAs, BeTe, CdSe, the polar faces of CdS, compound contacts on any of these but Si and Ge, hole barriers, interface energies and the effect of changing the face are unchecked.", "properties": {"electron barrier": {"bar": "missed, with an error in a change of 0.42 eV, against a bar of 0.40 and 1.50 for predicting no change, once two partly finished cases are counted", "least_change_taken_as_resolved": "0.45 eV"}}, "failed": {"a barrier's change between two contacts on one III–V crystal": "an error in a change of 0.22 eV, against a bar of 0.40 and 0.17 for predicting no change", "a barrier's change between two nitrides or other such compounds on Si or Ge": "an error in a change of 0.36 eV, against a bar of 0.40 and 0.26 for predicting no change"}}, "notes": ["arsenic's chemical potential is against its layers as r²SCAN relaxed them, which lie much further apart than in grey arsenic", "every interface is clean and at 0 K; the search lets the outer 3 to 4 Å of each crystal mix, which for a reactive metal can take up most or all of the contact, as that may be only 11 Å thick", "the search is short and can miss the lowest arrangement, and the barriers have no image lowering or band bending", "the k-mesh is shifted to leave out the zone's centre, so states at a band's very edge aren't sampled; a negative barrier means that the Fermi level lies in the band, and its size is rough", "VASP supplied the band edges' small steps from the k-mesh to the true extrema, and the spin–orbit shift", "the two mixed elements' chemical potentials differ as the energies of formation of GaAs and GaSb do, or as nearly as the contact allows", "Ga₂AsSb is an ordered crystal, which stands for the alloy with equal parts", "a parent compound's calculated gap is 0.2 to 0.4 eV too narrow, so this crystal's is probably narrower than the real alloy's"], "caution": "Some of these results are doubtful; see the notes after them.", "electron_barrier_eV": 0.03, "hole_barrier_eV": 0.38, "hse06_band_gap_eV": 0.41, "interface_energy_J_per_m2": 1.14, "interface_energy_with_no_reservoir_J_per_m2": 1.64, "values_are": "means over the cells", "cells_without_a_result": 0, "barrier_standard_error_eV": 0.08, "barrier_standard_error_is": "from the 0.14 eV by which such a contact's cells usually scatter", "chemical_potentials_against_the_elements_eV": {"Ga": -0.2, "As": -0.63, "Sb": -0.2, "Hf": -0.86, "Si": -0.86}, "cells": [{"contact_face": "(100)", "contact_strains_percent": [-2.1, -4.2], "area_angstrom2": 74.0, "formula": "As19Ga37Hf32Sb18Si24", "electron_barrier_eV": 0.09, "hole_barrier_eV": 0.32, "interface_energy_J_per_m2": 1.08, "k_mesh": [4, 4, 1], "largest_force_eV_per_angstrom": 0.11, "relaxation_settled": true, "thickest_mixed_layer_angstrom": 0.0, "contact_atoms": 56, "contact_atoms_over_3.6_angstrom_from_the_semiconductors": 40, "structure_from_the_learned_potential": {"lattice_angstrom": [[4.176, 5.905, 0.0], [-8.351, 5.905, 0.0], [-2.343, -1.138, 37.986]], "species": ["Si", "Si", "Si", "Si", "Si", "Si", "Si", "Si", "Hf", "Hf", "Hf", "Hf", "Hf", "Hf", "Hf", "Hf", "As", "As", "Ga", "Ga", "Ga", "Ga", "Sb", "Sb", "Ga", "Sb", "As", "As", "Ga", "As", "Ga", "Ga", "Ga", "Ga", "Ga", "Sb", "Sb", "Sb", "As", "Ga", "As", "Ga", "As", "Ga", "Ga", "Sb", "Ga", "Sb", "Ga", "Sb", "As", "Ga", "As", "Ga", "As", "Ga", "Ga", "Sb", "Ga", "Sb", "Ga", "Sb", "As", "Ga", "As", "Ga", "As", "Ga", "Ga", "Sb", "Ga", "Sb", "Ga", "Sb", "As", "As", "Ga", "Ga", "As", "Ga", "Ga", "Ga", "Sb", "Sb", "Sb", "Ga", "Ga", "Ga", "As", "As", "Hf", "Hf", "Hf", "Hf", "Hf", "Hf", "Hf", "Hf", "Si", "Si", "Si", "Si", "Si", "Si", "Si", "Si", "Hf", "Hf", "Hf", "Hf", "Hf", "Hf", "Hf", "Hf", "Si", "Si", "Si", "Si", "Si", "Si", "Si", "Si", "Hf", "Hf", "Hf", "Hf", "Hf", "Hf", "Hf", "Hf"], "cartesian_positions_angstrom": [[0.635, 3.016, -16.678], [2.766, 5.95, -16.663], [-3.506, 5.98, -16.644], [-1.39, 8.932, -16.64], [0.569, 5.301, -16.04], [-3.588, 8.257, -16.019], [-1.556, 2.318, -16.019], [-5.683, 5.314, -16.012], [-5.631, 9.636, -15.206], [-7.687, 6.735, -15.189], [-1.435, 6.73, -15.169], [-3.507, 3.824, -15.1], [-0.484, 3.783, -14.107], [-2.452, 9.667, -14.076], [1.692, 6.648, -14.031], [-4.61, 6.775, -14.001], [-4.52, 11.05, -13.245], [-0.301, 8.15, -13.108], [1.597, 2.589, -12.982], [-2.378, 5.232, -12.89], [-4.717, 4.621, -12.074], [0.198, 5.301, -11.866], [-2.699, 7.68, -11.807], [-1.281, 2.105, -11.765], [-3.92, 11.893, -11.02], [-5.696, 7.167, -11.044], [-4.212, 4.291, -9.573], [0.041, 4.595, -9.417], [-2.016, 3.135, -9.482], [-4.139, 10.351, -9.184], [-2.13, 8.87, -9.375], [-6.262, 9.117, -9.313], [-4.227, 5.731, -7.39], [0.057, 5.852, -7.284], [-4.166, 11.785, -7.193], [2.118, 7.455, -7.364], [-2.118, 7.294, -7.311], [-6.249, 7.409, -7.297], [-4.176, 4.429, -5.22], [-2.088, 8.96, -5.22], [-4.176, 10.334, -5.22], [2.088, 3.055, -5.22], [0.0, 4.429, -5.22], [-2.088, 3.055, -5.22], [-4.176, 5.803, -3.132], [-2.088, 7.381, -3.132], [-4.176, 11.708, -3.132], [-6.264, 7.381, -3.132], [0.0, 5.803, -3.132], [2.088, 7.381, -3.132], [-4.176, 4.429, -1.044], [-2.088, 8.96, -1.044], [-4.176, 10.334, -1.044], [2.088, 3.055, -1.044], [0.0, 4.429, -1.044], [-2.088, 3.055, -1.044], [-4.176, 5.803, 1.044], [-2.088, 7.381, 1.044], [-4.176, 11.708, 1.044], [-6.264, 7.381, 1.044], [0.0, 5.803, 1.044], [2.088, 7.381, 1.044], [-4.176, 4.429, 3.132], [-2.088, 8.96, 3.132], [-4.176, 10.334, 3.132], [2.088, 3.055, 3.132], [0.0, 4.429, 3.132], [-2.088, 3.055, 3.132], [-4.176, 5.803, 5.22], [-2.088, 7.381, 5.22], [-4.176, 11.708, 5.22], [-6.264, 7.381, 5.22], [0.0, 5.803, 5.22], [2.088, 7.381, 5.22], [-4.289, 10.258, 7.169], [-4.072, 4.38, 7.224], [-2.093, 9.08, 7.236], [-2.013, 3.002, 7.369], [0.017, 4.463, 7.446], [-6.326, 8.876, 7.35], [-4.388, 11.681, 9.113], [-3.732, 5.762, 9.189], [-6.153, 6.886, 9.195], [-2.462, 8.03, 9.564], [-1.814, 1.869, 9.774], [0.005, 5.064, 9.968], [-0.413, 7.748, 11.05], [1.402, 2.276, 11.224], [-2.907, 4.813, 11.304], [-4.76, 10.694, 11.344], [-0.796, 3.409, 12.164], [-4.872, 6.418, 12.211], [1.462, 6.242, 12.194], [-2.724, 9.257, 12.244], [-1.765, 6.36, 13.272], [-7.969, 6.375, 13.31], [-3.885, 3.37, 13.307], [-5.877, 9.315, 13.376], [-1.677, 1.856, 14.142], [-5.824, 4.848, 14.164], [0.401, 4.792, 14.156], [-3.742, 7.777, 14.195], [-1.796, 4.153, 14.775], [0.317, 7.076, 14.783], [-5.933, 7.118, 14.824], [-3.822, 10.077, 14.822], [-1.697, 8.543, 15.771], [2.471, 5.584, 15.756], [-3.791, 5.591, 15.775], [0.364, 2.636, 15.773], [-6.916, 5.597, 16.802], [-2.758, 2.628, 16.775], [-4.83, 8.548, 16.797], [-0.672, 5.58, 16.781], [-4.911, 4.166, 17.777], [-0.741, 1.21, 17.768], [-2.821, 7.118, 17.776], [1.352, 4.164, 17.765], [-4.791, 10.727, 18.36], [-0.617, 7.768, 18.358], [-6.88, 7.775, 18.363], [-2.708, 4.813, 18.36], [-2.772, 9.306, 19.349], [1.39, 6.339, 19.333], [-4.858, 6.353, 19.352], [-0.691, 3.392, 19.332], [-7.996, 6.352, 20.359], [-3.833, 3.393, 20.366], [-5.896, 9.3, 20.364], [-1.738, 6.345, 20.362]]}, "structure_relaxed_in_r2scan": {"lattice_angstrom": [[4.176, 5.905, 0.0], [-8.351, 5.905, 0.0], [-2.371, -1.127, 37.971]], "species": ["Si", "Si", "Si", "Si", "Si", "Si", "Si", "Si", "Hf", "Hf", "Hf", "Hf", "Hf", "Hf", "Hf", "Hf", "As", "As", "Ga", "Ga", "Ga", "Ga", "Sb", "Sb", "Ga", "Sb", "As", "As", "Ga", "As", "Ga", "Ga", "Ga", "Ga", "Ga", "Sb", "Sb", "Sb", "As", "Ga", "As", "Ga", "As", "Ga", "Ga", "Sb", "Ga", "Sb", "Ga", "Sb", "As", "Ga", "As", "Ga", "As", "Ga", "Ga", "Sb", "Ga", "Sb", "Ga", "Sb", "As", "Ga", "As", "Ga", "As", "Ga", "Ga", "Sb", "Ga", "Sb", "Ga", "Sb", "As", "As", "Ga", "Ga", "As", "Ga", "Ga", "Ga", "Sb", "Sb", "Sb", "Ga", "Ga", "Ga", "As", "As", "Hf", "Hf", "Hf", "Hf", "Hf", "Hf", "Hf", "Hf", "Si", "Si", "Si", "Si", "Si", "Si", "Si", "Si", "Hf", "Hf", "Hf", "Hf", "Hf", "Hf", "Hf", "Hf", "Si", "Si", "Si", "Si", "Si", "Si", "Si", "Si", "Hf", "Hf", "Hf", "Hf", "Hf", "Hf", "Hf", "Hf"], "cartesian_positions_angstrom": [[0.666, 3.001, -16.682], [2.8, 5.932, -16.677], [-3.477, 5.955, -16.653], [-1.367, 8.905, -16.654], [0.583, 5.29, -16.04], [-3.579, 8.239, -16.011], [-1.551, 2.307, -16.003], [-5.67, 5.298, -16.015], [-5.621, 9.647, -15.202], [-7.686, 6.719, -15.186], [-1.429, 6.714, -15.157], [-3.495, 3.83, -15.084], [-0.458, 3.77, -14.136], [-2.451, 9.643, -14.081], [1.708, 6.622, -14.03], [-4.61, 6.743, -14.008], [-4.51, 11.062, -13.223], [-0.287, 8.143, -13.122], [1.606, 2.49, -13.006], [-2.388, 5.215, -12.857], [-4.755, 4.608, -12.145], [0.252, 5.258, -11.883], [-2.715, 7.717, -11.818], [-1.308, 2.125, -11.747], [-3.902, 11.958, -10.986], [-5.656, 7.187, -10.994], [-4.254, 4.309, -9.559], [0.002, 4.616, -9.395], [-2.054, 3.161, -9.468], [-4.148, 10.358, -9.18], [-2.141, 8.866, -9.35], [-6.298, 9.142, -9.329], [-4.249, 5.72, -7.397], [0.05, 5.867, -7.269], [-4.162, 11.782, -7.197], [2.117, 7.46, -7.362], [-2.136, 7.287, -7.29], [-6.253, 7.43, -7.311], [-4.176, 4.429, -5.22], [-2.088, 8.96, -5.22], [-4.176, 10.334, -5.22], [2.088, 3.055, -5.22], [0.0, 4.429, -5.22], [-2.088, 3.055, -5.22], [-4.176, 5.803, -3.132], [-2.088, 7.381, -3.132], [-4.176, 11.708, -3.132], [-6.264, 7.381, -3.132], [0.0, 5.803, -3.132], [2.088, 7.381, -3.132], [-4.176, 4.429, -1.044], [-2.088, 8.96, -1.044], [-4.176, 10.334, -1.044], [2.088, 3.055, -1.044], [0.0, 4.429, -1.044], [-2.088, 3.055, -1.044], [-4.176, 5.803, 1.044], [-2.088, 7.381, 1.044], [-4.176, 11.708, 1.044], [-6.264, 7.381, 1.044], [0.0, 5.803, 1.044], [2.088, 7.381, 1.044], [-4.176, 4.429, 3.132], [-2.088, 8.96, 3.132], [-4.176, 10.334, 3.132], [2.088, 3.055, 3.132], [0.0, 4.429, 3.132], [-2.088, 3.055, 3.132], [-4.176, 5.803, 5.22], [-2.088, 7.381, 5.22], [-4.176, 11.708, 5.22], [-6.264, 7.381, 5.22], [0.0, 5.803, 5.22], [2.088, 7.381, 5.22], [-4.267, 10.251, 7.144], [-4.061, 4.384, 7.209], [-2.068, 9.063, 7.251], [-2.009, 3.004, 7.368], [0.016, 4.481, 7.43], [-6.329, 8.894, 7.334], [-4.36, 11.687, 9.093], [-3.735, 5.799, 9.18], [-6.149, 6.927, 9.177], [-2.503, 8.074, 9.592], [-1.756, 1.876, 9.768], [0.116, 5.06, 9.991], [-0.473, 7.759, 11.101], [1.383, 2.146, 11.288], [-2.922, 4.812, 11.302], [-4.776, 10.68, 11.322], [-0.812, 3.402, 12.171], [-4.873, 6.396, 12.276], [1.474, 6.276, 12.224], [-2.753, 9.228, 12.282], [-1.767, 6.337, 13.297], [-7.972, 6.341, 13.323], [-3.88, 3.353, 13.319], [-5.861, 9.297, 13.381], [-1.669, 1.855, 14.157], [-5.834, 4.822, 14.179], [0.409, 4.781, 14.149], [-3.749, 7.764, 14.231], [-1.814, 4.163, 14.808], [0.308, 7.073, 14.807], [-5.956, 7.112, 14.848], [-3.836, 10.073, 14.854], [-1.71, 8.54, 15.77], [2.462, 5.581, 15.753], [-3.816, 5.585, 15.777], [0.354, 2.64, 15.774], [-6.938, 5.598, 16.826], [-2.772, 2.639, 16.791], [-4.852, 8.555, 16.818], [-0.69, 5.581, 16.802], [-4.927, 4.167, 17.763], [-0.755, 1.21, 17.758], [-2.836, 7.117, 17.761], [1.338, 4.169, 17.748], [-4.784, 10.713, 18.382], [-0.613, 7.758, 18.365], [-6.878, 7.768, 18.375], [-2.708, 4.801, 18.376], [-2.762, 9.288, 19.334], [1.394, 6.33, 19.318], [-4.858, 6.334, 19.331], [-0.681, 3.387, 19.322], [-7.995, 6.345, 20.359], [-3.837, 3.377, 20.365], [-5.899, 9.288, 20.357], [-1.739, 6.336, 20.353]]}}, {"contact_face": "(010)", "contact_strains_percent": [5.3, -2.1], "area_angstrom2": 74.0, "formula": "As19Ga39Hf29Sb18Si26", "electron_barrier_eV": 0.0, "hole_barrier_eV": 0.41, "interface_energy_J_per_m2": 1.21, "k_mesh": [4, 4, 1], "largest_force_eV_per_angstrom": 0.066, "relaxation_settled": true, "thickest_mixed_layer_angstrom": 1.4, "contact_atoms": 55, "contact_atoms_over_3.6_angstrom_from_the_semiconductors": 32, "structure_from_the_learned_potential": {"lattice_angstrom": [[4.176, 5.905, 0.0], [-8.351, 5.905, 0.0], [-2.741, -0.825, 39.05]], "species": ["Si", "Hf", "Hf", "Si", "Hf", "Hf", "Si", "Si", "Hf", "Hf", "Hf", "Hf", "Si", "Si", "Si", "Ga", "Ga", "Hf", "As", "As", "Ga", "As", "Sb", "Sb", "Ga", "Ga", "Ga", "Sb", "Ga", "As", "As", "Ga", "As", "Ga", "Ga", "Ga", "Ga", "Sb", "Sb", "Sb", "As", "Ga", "As", "Ga", "As", "Ga", "Ga", "Sb", "Ga", "Sb", "Ga", "Sb", "As", "Ga", "As", "Ga", "As", "Ga", "Ga", "Sb", "Ga", "Sb", "Ga", "Sb", "As", "Ga", "As", "Ga", "As", "Ga", "Ga", "Sb", "Ga", "Sb", "Ga", "Sb", "As", "As", "As", "Ga", "Ga", "Ga", "Ga", "Ga", "Ga", "Sb", "Sb", "Sb", "Ga", "Ga", "Ga", "As", "Si", "Si", "Si", "Hf", "Hf", "Hf", "Hf", "Hf", "Hf", "Si", "Si", "Hf", "Hf", "Si", "Si", "Hf", "Hf", "Hf", "Hf", "Si", "Si", "Si", "Si", "Hf", "Hf", "Hf", "Hf", "Si", "Si", "Si", "Si", "Hf", "Hf", "Hf", "Hf", "Si", "Si", "Si", "Si"], "cartesian_positions_angstrom": [[-0.06, 7.982, -17.487], [1.512, 3.641, -17.383], [-1.626, 1.436, -17.399], [-5.414, 7.304, -17.409], [-5.84, 4.385, -17.409], [-2.692, 6.586, -17.41], [-4.271, 10.873, -17.39], [-1.224, 4.323, -17.351], [0.047, 6.037, -15.706], [-7.341, 6.605, -15.602], [-3.23, 3.749, -15.627], [-4.148, 8.862, -15.581], [2.591, 5.259, -15.508], [-1.518, 8.238, -15.552], [-4.717, 6.039, -15.521], [-0.196, 3.095, -15.234], [2.129, 7.458, -14.345], [-2.71, 6.469, -13.889], [-4.04, 10.827, -13.637], [-0.69, 4.817, -13.493], [-2.095, 9.304, -13.369], [-3.965, 4.128, -13.032], [-6.255, 7.569, -11.906], [2.122, 7.374, -11.644], [0.046, 5.82, -11.299], [-4.069, 11.832, -11.322], [-4.322, 5.905, -11.291], [-2.073, 7.45, -11.276], [-6.228, 8.874, -9.593], [0.022, 4.361, -9.348], [-4.191, 10.351, -9.352], [-2.094, 3.064, -9.494], [-4.162, 4.471, -9.299], [-2.096, 9.088, -9.238], [0.021, 5.786, -7.297], [-4.177, 11.734, -7.285], [-4.189, 5.843, -7.244], [-6.265, 7.416, -7.371], [2.081, 7.401, -7.361], [-2.071, 7.367, -7.281], [-4.176, 4.429, -5.22], [-2.088, 8.96, -5.22], [-4.176, 10.334, -5.22], [2.088, 3.055, -5.22], [0.0, 4.429, -5.22], [-2.088, 3.055, -5.22], [-4.176, 5.803, -3.132], [-2.088, 7.381, -3.132], [-4.176, 11.708, -3.132], [-6.264, 7.381, -3.132], [0.0, 5.803, -3.132], [2.088, 7.381, -3.132], [-4.176, 4.429, -1.044], [-2.088, 8.96, -1.044], [-4.176, 10.334, -1.044], [2.088, 3.055, -1.044], [0.0, 4.429, -1.044], [-2.088, 3.055, -1.044], [-4.176, 5.803, 1.044], [-2.088, 7.381, 1.044], [-4.176, 11.708, 1.044], [-6.264, 7.381, 1.044], [0.0, 5.803, 1.044], [2.088, 7.381, 1.044], [-4.176, 4.429, 3.132], [-2.088, 8.96, 3.132], [-4.176, 10.334, 3.132], [2.088, 3.055, 3.132], [0.0, 4.429, 3.132], [-2.088, 3.055, 3.132], [-4.176, 5.803, 5.22], [-2.088, 7.381, 5.22], [-4.176, 11.708, 5.22], [-6.264, 7.381, 5.22], [0.0, 5.803, 5.22], [2.088, 7.381, 5.22], [-4.207, 10.214, 7.19], [-4.151, 4.483, 7.301], [0.01, 4.465, 7.329], [-2.062, 3.122, 7.272], [-2.061, 8.967, 7.331], [-6.313, 8.89, 7.363], [-4.061, 6.096, 9.177], [-4.205, 11.369, 9.324], [-0.108, 5.98, 9.298], [2.192, 7.283, 9.301], [-6.47, 7.34, 9.587], [-2.039, 7.716, 9.655], [-4.698, 9.591, 11.147], [-5.131, 5.21, 11.234], [-1.049, 2.662, 11.416], [-0.107, 4.991, 11.62], [0.855, 8.238, 12.351], [-3.208, 11.215, 12.392], [-4.225, 7.426, 12.404], [-1.804, 8.83, 12.459], [2.448, 5.904, 12.481], [1.467, 2.213, 12.472], [-2.726, 5.109, 12.517], [-0.208, 6.507, 14.197], [-4.391, 9.5, 14.277], [-2.808, 7.131, 14.282], [1.327, 4.188, 14.266], [-5.425, 5.778, 14.301], [-1.282, 2.785, 14.315], [-3.999, 3.51, 14.296], [0.198, 0.579, 14.317], [1.433, 2.184, 16.14], [-2.744, 5.121, 16.112], [2.445, 5.865, 16.131], [-1.729, 8.825, 16.125], [-0.151, 4.514, 16.108], [-4.323, 7.475, 16.128], [0.996, 8.095, 16.123], [-3.168, 11.072, 16.139], [-0.226, 6.518, 17.964], [-4.406, 9.474, 17.966], [-1.25, 2.815, 17.965], [-5.422, 5.761, 17.961], [0.185, 0.57, 17.967], [-3.976, 3.518, 17.956], [1.347, 4.184, 17.975], [-2.818, 7.129, 17.957], [1.423, 2.167, 19.792], [-2.753, 5.112, 19.787], [2.444, 5.869, 19.818], [-1.709, 8.846, 19.781], [-0.157, 4.515, 19.812], [-4.338, 7.462, 19.782], [1.014, 8.121, 19.818], [-3.17, 11.072, 19.796]]}, "structure_relaxed_in_r2scan": {"lattice_angstrom": [[4.176, 5.905, 0.0], [-8.351, 5.905, 0.0], [-2.757, -0.825, 39.112]], "species": ["Si", "Hf", "Hf", "Si", "Hf", "Hf", "Si", "Si", "Hf", "Hf", "Hf", "Hf", "Si", "Si", "Si", "Ga", "Ga", "Hf", "As", "As", "Ga", "As", "Sb", "Sb", "Ga", "Ga", "Ga", "Sb", "Ga", "As", "As", "Ga", "As", "Ga", "Ga", "Ga", "Ga", "Sb", "Sb", "Sb", "As", "Ga", "As", "Ga", "As", "Ga", "Ga", "Sb", "Ga", "Sb", "Ga", "Sb", "As", "Ga", "As", "Ga", "As", "Ga", "Ga", "Sb", "Ga", "Sb", "Ga", "Sb", "As", "Ga", "As", "Ga", "As", "Ga", "Ga", "Sb", "Ga", "Sb", "Ga", "Sb", "As", "As", "As", "Ga", "Ga", "Ga", "Ga", "Ga", "Ga", "Sb", "Sb", "Sb", "Ga", "Ga", "Ga", "As", "Si", "Si", "Si", "Hf", "Hf", "Hf", "Hf", "Hf", "Hf", "Si", "Si", "Hf", "Hf", "Si", "Si", "Hf", "Hf", "Hf", "Hf", "Si", "Si", "Si", "Si", "Hf", "Hf", "Hf", "Hf", "Si", "Si", "Si", "Si", "Hf", "Hf", "Hf", "Hf", "Si", "Si", "Si", "Si"], "cartesian_positions_angstrom": [[-0.031, 7.971, -17.488], [1.521, 3.676, -17.402], [-1.608, 1.423, -17.429], [-5.412, 7.314, -17.409], [-5.828, 4.394, -17.421], [-2.683, 6.592, -17.424], [-4.242, 10.871, -17.386], [-1.239, 4.311, -17.355], [0.042, 6.029, -15.702], [-7.316, 6.597, -15.589], [-3.239, 3.74, -15.643], [-4.143, 8.874, -15.584], [2.604, 5.259, -15.493], [-1.526, 8.242, -15.569], [-4.701, 6.056, -15.528], [-0.199, 3.084, -15.258], [2.052, 7.448, -14.337], [-2.709, 6.42, -13.87], [-3.995, 10.829, -13.62], [-0.673, 4.785, -13.498], [-2.095, 9.258, -13.348], [-3.972, 4.106, -12.977], [-6.26, 7.601, -11.912], [2.122, 7.361, -11.636], [0.048, 5.802, -11.307], [-4.054, 11.854, -11.287], [-4.337, 5.925, -11.294], [-2.083, 7.433, -11.263], [-6.24, 8.882, -9.589], [0.006, 4.356, -9.339], [-4.199, 10.359, -9.337], [-2.118, 3.058, -9.502], [-4.17, 4.489, -9.301], [-2.1, 9.096, -9.238], [0.017, 5.784, -7.299], [-4.178, 11.738, -7.279], [-4.191, 5.844, -7.24], [-6.267, 7.424, -7.368], [2.077, 7.406, -7.359], [-2.07, 7.37, -7.281], [-4.176, 4.429, -5.22], [-2.088, 8.96, -5.22], [-4.176, 10.334, -5.22], [2.088, 3.055, -5.22], [0.0, 4.429, -5.22], [-2.088, 3.055, -5.22], [-4.176, 5.803, -3.132], [-2.088, 7.381, -3.132], [-4.176, 11.708, -3.132], [-6.264, 7.381, -3.132], [0.0, 5.803, -3.132], [2.088, 7.381, -3.132], [-4.176, 4.429, -1.044], [-2.088, 8.96, -1.044], [-4.176, 10.334, -1.044], [2.088, 3.055, -1.044], [0.0, 4.429, -1.044], [-2.088, 3.055, -1.044], [-4.176, 5.803, 1.044], [-2.088, 7.381, 1.044], [-4.176, 11.708, 1.044], [-6.264, 7.381, 1.044], [0.0, 5.803, 1.044], [2.088, 7.381, 1.044], [-4.176, 4.429, 3.132], [-2.088, 8.96, 3.132], [-4.176, 10.334, 3.132], [2.088, 3.055, 3.132], [0.0, 4.429, 3.132], [-2.088, 3.055, 3.132], [-4.176, 5.803, 5.22], [-2.088, 7.381, 5.22], [-4.176, 11.708, 5.22], [-6.264, 7.381, 5.22], [0.0, 5.803, 5.22], [2.088, 7.381, 5.22], [-4.21, 10.204, 7.159], [-4.152, 4.482, 7.289], [0.007, 4.467, 7.309], [-2.065, 3.121, 7.276], [-2.056, 8.966, 7.327], [-6.32, 8.893, 7.352], [-4.055, 6.074, 9.184], [-4.218, 11.362, 9.297], [-0.107, 5.967, 9.298], [2.193, 7.297, 9.308], [-6.477, 7.353, 9.553], [-2.026, 7.72, 9.628], [-4.695, 9.596, 11.151], [-5.173, 5.27, 11.252], [-1.075, 2.668, 11.44], [-0.105, 4.96, 11.6], [0.841, 8.247, 12.337], [-3.198, 11.196, 12.4], [-4.24, 7.435, 12.39], [-1.804, 8.823, 12.4], [2.453, 5.902, 12.476], [1.445, 2.224, 12.428], [-2.735, 5.116, 12.475], [-0.199, 6.503, 14.189], [-4.386, 9.502, 14.282], [-2.8, 7.134, 14.247], [1.327, 4.156, 14.261], [-5.413, 5.799, 14.282], [-1.293, 2.767, 14.346], [-4.014, 3.506, 14.287], [0.198, 0.582, 14.312], [1.413, 2.176, 16.175], [-2.755, 5.131, 16.107], [2.455, 5.852, 16.145], [-1.727, 8.795, 16.126], [-0.15, 4.517, 16.1], [-4.33, 7.479, 16.126], [1.003, 8.091, 16.134], [-3.146, 11.066, 16.144], [-0.208, 6.514, 17.977], [-4.387, 9.465, 17.984], [-1.259, 2.834, 17.998], [-5.431, 5.782, 17.996], [0.171, 0.57, 18.003], [-3.989, 3.526, 17.973], [1.364, 4.174, 17.996], [-2.808, 7.118, 17.978], [1.404, 2.18, 19.855], [-2.768, 5.11, 19.816], [2.447, 5.84, 19.88], [-1.7, 8.822, 19.815], [-0.162, 4.523, 19.849], [-4.343, 7.471, 19.822], [1.023, 8.114, 19.867], [-3.153, 11.067, 19.834]]}}, {"contact_face": "(101)", "contact_strains_percent": [4.3, -3.2], "area_angstrom2": 98.6, "formula": "As27Ga53Hf42Sb24Si36", "electron_barrier_eV": -0.01, "hole_barrier_eV": 0.42, "interface_energy_J_per_m2": 1.13, "k_mesh": [4, 2, 1], "largest_force_eV_per_angstrom": 0.037, "relaxation_settled": true, "thickest_mixed_layer_angstrom": 0.4, "contact_atoms": 78, "contact_atoms_over_3.6_angstrom_from_the_semiconductors": 52, "structure_from_the_learned_potential": {"lattice_angstrom": [[8.351, 0.0, 0.0], [0.0, 11.811, 0.0], [2.996, 4.561, 40.194]], "species": ["Hf", "Hf", "Hf", "Si", "Si", "Si", "Si", "Si", "Si", "Si", "Si", "Si", "Si", "Si", "Si", "Hf", "Hf", "Hf", "Hf", "Hf", "Hf", "Hf", "Hf", "Ga", "As", "Hf", "Ga", "Ga", "As", "As", "As", "Ga", "Ga", "Sb", "Sb", "Ga", "Sb", "Ga", "Ga", "Sb", "As", "Ga", "As", "Ga", "As", "As", "Ga", "Ga", "Ga", "Ga", "Ga", "Ga", "Sb", "Sb", "Sb", "Sb", "As", "Ga", "As", "Ga", "As", "Ga", "As", "Ga", "Ga", "Sb", "Ga", "Sb", "Ga", "Sb", "Ga", "Sb", "As", "Ga", "As", "Ga", "As", "Ga", "As", "Ga", "Ga", "Sb", "Ga", "Sb", "Ga", "Sb", "Ga", "Sb", "As", "Ga", "As", "Ga", "As", "Ga", "As", "Ga", "Ga", "Sb", "Ga", "Sb", "Ga", "Sb", "Ga", "Sb", "As", "As", "As", "Ga", "As", "Ga", "Ga", "Ga", "Ga", "Ga", "Ga", "Sb", "Sb", "Sb", "Ga", "Sb", "Ga", "Ga", "As", "As", "As", "Ga", "Ga", "Ga", "Hf", "Hf", "Hf", "Hf", "Hf", "Hf", "Hf", "Hf", "Hf", "Si", "Si", "Si", "Si", "Si", "Si", "Si", "Si", "Si", "Si", "Si", "Hf", "Si", "Hf", "Hf", "Hf", "Hf", "Hf", "Hf", "Hf", "Hf", "Hf", "Hf", "Hf", "Si", "Si", "Si", "Si", "Si", "Si", "Si", "Si", "Si", "Si", "Si", "Si", "Hf", "Hf", "Hf", "Hf", "Hf", "Hf", "Hf", "Hf", "Hf"], "cartesian_positions_angstrom": [[7.846, 10.413, -17.876], [7.828, 2.518, -17.881], [7.828, 6.494, -17.864], [1.387, 0.564, -17.814], [1.362, 4.501, -17.82], [1.392, 8.439, -17.783], [5.093, 10.403, -17.379], [5.117, 2.522, -17.393], [5.107, 6.48, -17.405], [6.4, 4.509, -16.632], [6.375, 8.493, -16.55], [6.392, 0.538, -16.527], [1.767, 2.545, -16.422], [1.776, 6.44, -16.375], [1.762, 10.422, -16.354], [3.642, 4.499, -16.22], [3.649, 0.565, -16.127], [3.633, 8.423, -16.125], [0.335, 0.599, -15.244], [0.307, 8.424, -15.223], [0.297, 4.469, -15.228], [5.986, 6.466, -14.765], [5.958, 2.575, -14.73], [2.833, 2.357, -14.131], [4.305, 10.844, -13.877], [2.522, 6.357, -13.816], [6.159, 9.206, -13.734], [2.453, 9.255, -13.61], [4.542, 4.559, -13.527], [0.133, 10.458, -13.377], [8.254, 6.483, -13.387], [0.046, 2.58, -13.228], [0.791, 4.593, -11.971], [6.244, 1.566, -11.745], [5.808, 7.463, -11.646], [4.187, 11.713, -11.507], [2.075, 1.549, -11.548], [3.21, 5.087, -11.395], [8.289, 11.714, -11.289], [3.026, 7.854, -11.392], [8.357, 4.453, -9.506], [6.297, 3.06, -9.555], [4.246, 10.474, -9.32], [6.27, 8.984, -9.482], [0.021, 10.305, -9.3], [4.129, 4.319, -9.297], [2.011, 2.999, -9.299], [2.182, 9.091, -9.247], [8.33, 5.785, -7.359], [4.177, 5.815, -7.292], [8.315, 11.707, -7.251], [4.234, 11.789, -7.233], [6.257, 7.396, -7.369], [6.294, 1.55, -7.366], [2.081, 7.365, -7.299], [2.07, 1.413, -7.253], [0.0, 10.334, -5.22], [6.264, 8.96, -5.22], [0.0, 4.429, -5.22], [6.264, 3.055, -5.22], [4.176, 10.334, -5.22], [2.088, 8.96, -5.22], [4.176, 4.429, -5.22], [2.088, 3.055, -5.22], [0.0, 11.708, -3.132], [6.264, 7.381, -3.132], [0.0, 5.803, -3.132], [6.264, 1.476, -3.132], [4.176, 11.708, -3.132], [2.088, 7.381, -3.132], [4.176, 5.803, -3.132], [2.088, 1.476, -3.132], [0.0, 10.334, -1.044], [6.264, 8.96, -1.044], [0.0, 4.429, -1.044], [6.264, 3.055, -1.044], [4.176, 10.334, -1.044], [2.088, 8.96, -1.044], [4.176, 4.429, -1.044], [2.088, 3.055, -1.044], [0.0, 11.708, 1.044], [6.264, 7.381, 1.044], [0.0, 5.803, 1.044], [6.264, 1.476, 1.044], [4.176, 11.708, 1.044], [2.088, 7.381, 1.044], [4.176, 5.803, 1.044], [2.088, 1.476, 1.044], [0.0, 10.334, 3.132], [6.264, 8.96, 3.132], [0.0, 4.429, 3.132], [6.264, 3.055, 3.132], [4.176, 10.334, 3.132], [2.088, 8.96, 3.132], [4.176, 4.429, 3.132], [2.088, 3.055, 3.132], [0.0, 11.708, 5.22], [6.264, 7.381, 5.22], [0.0, 5.803, 5.22], [6.264, 1.476, 5.22], [4.176, 11.708, 5.22], [2.088, 7.381, 5.22], [4.176, 5.803, 5.22], [2.088, 1.476, 5.22], [4.189, 10.268, 7.191], [4.111, 4.428, 7.27], [0.005, 4.491, 7.282], [6.244, 3.187, 7.206], [0.02, 10.254, 7.344], [6.257, 8.942, 7.303], [2.046, 3.047, 7.34], [2.134, 8.847, 7.427], [4.274, 11.736, 9.097], [0.034, 6.106, 9.166], [4.119, 5.513, 9.512], [6.065, 7.395, 9.409], [5.993, 1.914, 9.506], [2.149, 1.468, 9.487], [0.076, 11.089, 9.681], [2.272, 7.438, 9.736], [8.167, 1.337, 11.008], [3.982, 3.265, 10.991], [8.346, 9.137, 11.229], [8.282, 4.989, 11.293], [3.893, 10.76, 11.318], [5.166, 8.402, 11.735], [5.563, 5.228, 12.02], [5.538, 1.181, 12.121], [2.34, 8.962, 12.486], [2.38, 5.166, 12.546], [2.371, 1.204, 12.533], [7.921, 7.085, 13.001], [7.961, 11.105, 12.995], [7.951, 3.149, 13.098], [4.649, 3.155, 14.007], [4.653, 11.058, 14.024], [4.643, 7.057, 14.059], [6.5, 9.104, 14.124], [6.536, 5.111, 14.306], [6.535, 1.196, 14.318], [1.91, 3.174, 14.379], [1.864, 7.071, 14.374], [1.892, 11.016, 14.369], [3.176, 9.069, 15.176], [3.185, 1.187, 15.213], [3.176, 5.112, 15.222], [6.915, 7.106, 15.623], [6.921, 11.026, 15.641], [0.448, 9.064, 15.65], [6.906, 3.156, 15.682], [0.475, 1.197, 15.683], [0.462, 5.119, 15.694], [5.397, 9.064, 16.724], [5.389, 1.178, 16.773], [5.396, 5.138, 16.77], [2.762, 11.025, 17.09], [2.769, 3.157, 17.105], [2.755, 7.104, 17.089], [7.738, 11.035, 18.195], [7.745, 3.153, 18.213], [7.735, 7.097, 18.186], [1.264, 9.065, 18.255], [1.28, 1.184, 18.277], [1.273, 5.127, 18.281], [4.982, 11.02, 18.624], [4.99, 3.158, 18.636], [4.983, 7.107, 18.618], [6.288, 9.066, 19.382], [6.296, 1.186, 19.403], [6.303, 5.124, 19.4], [1.658, 11.032, 19.736], [1.672, 3.158, 19.737], [1.655, 7.092, 19.728], [3.535, 9.064, 19.817], [3.548, 1.185, 19.835], [3.548, 5.133, 19.821], [0.163, 9.062, 20.896], [0.174, 1.202, 20.9], [0.175, 5.115, 20.918], [5.882, 11.034, 21.271], [5.882, 3.156, 21.274], [5.892, 7.095, 21.258]]}, "structure_relaxed_in_r2scan": {"lattice_angstrom": [[8.351, 0.0, 0.0], [0.0, 11.811, 0.0], [3.041, 4.545, 40.238]], "species": ["Hf", "Hf", "Hf", "Si", "Si", "Si", "Si", "Si", "Si", "Si", "Si", "Si", "Si", "Si", "Si", "Hf", "Hf", "Hf", "Hf", "Hf", "Hf", "Hf", "Hf", "Ga", "As", "Hf", "Ga", "Ga", "As", "As", "As", "Ga", "Ga", "Sb", "Sb", "Ga", "Sb", "Ga", "Ga", "Sb", "As", "Ga", "As", "Ga", "As", "As", "Ga", "Ga", "Ga", "Ga", "Ga", "Ga", "Sb", "Sb", "Sb", "Sb", "As", "Ga", "As", "Ga", "As", "Ga", "As", "Ga", "Ga", "Sb", "Ga", "Sb", "Ga", "Sb", "Ga", "Sb", "As", "Ga", "As", "Ga", "As", "Ga", "As", "Ga", "Ga", "Sb", "Ga", "Sb", "Ga", "Sb", "Ga", "Sb", "As", "Ga", "As", "Ga", "As", "Ga", "As", "Ga", "Ga", "Sb", "Ga", "Sb", "Ga", "Sb", "Ga", "Sb", "As", "As", "As", "Ga", "As", "Ga", "Ga", "Ga", "Ga", "Ga", "Ga", "Sb", "Sb", "Sb", "Ga", "Sb", "Ga", "Ga", "As", "As", "As", "Ga", "Ga", "Ga", "Hf", "Hf", "Hf", "Hf", "Hf", "Hf", "Hf", "Hf", "Hf", "Si", "Si", "Si", "Si", "Si", "Si", "Si", "Si", "Si", "Si", "Si", "Hf", "Si", "Hf", "Hf", "Hf", "Hf", "Hf", "Hf", "Hf", "Hf", "Hf", "Hf", "Hf", "Si", "Si", "Si", "Si", "Si", "Si", "Si", "Si", "Si", "Si", "Si", "Si", "Hf", "Hf", "Hf", "Hf", "Hf", "Hf", "Hf", "Hf", "Hf"], "cartesian_positions_angstrom": [[7.854, 10.439, -17.88], [7.844, 2.557, -17.915], [7.828, 6.511, -17.87], [1.383, 0.583, -17.831], [1.362, 4.528, -17.865], [1.381, 8.468, -17.805], [5.111, 10.421, -17.408], [5.124, 2.544, -17.429], [5.092, 6.51, -17.431], [6.43, 4.516, -16.645], [6.376, 8.519, -16.564], [6.415, 0.562, -16.521], [1.781, 2.574, -16.462], [1.8, 6.467, -16.39], [1.772, 10.445, -16.328], [3.666, 4.516, -16.258], [3.674, 0.586, -16.172], [3.628, 8.467, -16.146], [0.371, 0.622, -15.222], [0.311, 8.411, -15.23], [0.326, 4.487, -15.24], [6.008, 6.458, -14.792], [5.974, 2.592, -14.752], [2.814, 2.449, -14.211], [4.317, 10.797, -13.921], [2.527, 6.331, -13.832], [6.185, 9.178, -13.788], [2.445, 9.22, -13.605], [4.573, 4.533, -13.522], [0.167, 10.458, -13.358], [8.273, 6.495, -13.374], [0.104, 2.6, -13.206], [0.774, 4.62, -11.989], [6.222, 1.578, -11.75], [5.813, 7.473, -11.675], [4.171, 11.7, -11.571], [2.034, 1.487, -11.505], [3.185, 5.081, -11.4], [8.249, 11.705, -11.259], [3.028, 7.829, -11.387], [8.349, 4.451, -9.505], [6.277, 3.063, -9.557], [4.245, 10.484, -9.346], [6.254, 8.975, -9.494], [0.008, 10.278, -9.283], [4.094, 4.303, -9.288], [1.986, 2.957, -9.284], [2.193, 9.095, -9.243], [8.319, 5.777, -7.36], [4.166, 5.813, -7.3], [8.304, 11.695, -7.254], [4.232, 11.783, -7.244], [6.248, 7.392, -7.369], [6.29, 1.55, -7.371], [2.067, 7.363, -7.297], [2.06, 1.399, -7.233], [0.0, 10.334, -5.22], [6.264, 8.96, -5.22], [0.0, 4.429, -5.22], [6.264, 3.055, -5.22], [4.176, 10.334, -5.22], [2.088, 8.96, -5.22], [4.176, 4.429, -5.22], [2.088, 3.055, -5.22], [0.0, 11.708, -3.132], [6.264, 7.381, -3.132], [0.0, 5.803, -3.132], [6.264, 1.476, -3.132], [4.176, 11.708, -3.132], [2.088, 7.381, -3.132], [4.176, 5.803, -3.132], [2.088, 1.476, -3.132], [0.0, 10.334, -1.044], [6.264, 8.96, -1.044], [0.0, 4.429, -1.044], [6.264, 3.055, -1.044], [4.176, 10.334, -1.044], [2.088, 8.96, -1.044], [4.176, 4.429, -1.044], [2.088, 3.055, -1.044], [0.0, 11.708, 1.044], [6.264, 7.381, 1.044], [0.0, 5.803, 1.044], [6.264, 1.476, 1.044], [4.176, 11.708, 1.044], [2.088, 7.381, 1.044], [4.176, 5.803, 1.044], [2.088, 1.476, 1.044], [0.0, 10.334, 3.132], [6.264, 8.96, 3.132], [0.0, 4.429, 3.132], [6.264, 3.055, 3.132], [4.176, 10.334, 3.132], [2.088, 8.96, 3.132], [4.176, 4.429, 3.132], [2.088, 3.055, 3.132], [0.0, 11.708, 5.22], [6.264, 7.381, 5.22], [0.0, 5.803, 5.22], [6.264, 1.476, 5.22], [4.176, 11.708, 5.22], [2.088, 7.381, 5.22], [4.176, 5.803, 5.22], [2.088, 1.476, 5.22], [4.171, 10.274, 7.195], [4.093, 4.419, 7.238], [0.006, 4.487, 7.28], [6.232, 3.196, 7.206], [0.007, 10.244, 7.332], [6.226, 8.94, 7.3], [2.037, 3.029, 7.344], [2.127, 8.835, 7.432], [4.312, 11.73, 9.12], [-0.005, 6.127, 9.158], [4.031, 5.466, 9.478], [5.993, 7.323, 9.33], [6.039, 1.917, 9.501], [2.205, 1.477, 9.504], [0.021, 11.037, 9.681], [2.237, 7.464, 9.765], [8.184, 1.282, 11.001], [4.024, 3.282, 11.056], [8.348, 9.13, 11.228], [8.172, 5.002, 11.301], [3.989, 10.798, 11.391], [5.023, 8.187, 11.67], [5.587, 5.208, 12.088], [5.519, 1.191, 12.165], [2.38, 9.036, 12.51], [2.379, 5.109, 12.592], [2.354, 1.251, 12.576], [7.891, 7.102, 13.002], [7.939, 11.078, 12.999], [7.951, 3.136, 13.099], [4.653, 3.171, 14.055], [4.647, 11.082, 14.097], [4.665, 7.06, 14.107], [6.482, 9.122, 14.137], [6.555, 5.114, 14.338], [6.524, 1.201, 14.326], [1.893, 3.173, 14.421], [1.879, 7.084, 14.357], [1.876, 11.053, 14.38], [3.187, 9.08, 15.197], [3.187, 1.209, 15.264], [3.185, 5.118, 15.248], [6.944, 7.131, 15.653], [6.936, 11.026, 15.683], [0.451, 9.082, 15.662], [6.926, 3.167, 15.72], [0.456, 1.209, 15.692], [0.479, 5.128, 15.714], [5.415, 9.072, 16.76], [5.408, 1.19, 16.802], [5.424, 5.147, 16.802], [2.762, 11.032, 17.105], [2.774, 3.168, 17.13], [2.769, 7.114, 17.086], [7.769, 11.046, 18.234], [7.773, 3.169, 18.247], [7.764, 7.104, 18.216], [1.276, 9.072, 18.267], [1.289, 1.196, 18.283], [1.29, 5.14, 18.293], [4.994, 11.032, 18.626], [5.002, 3.171, 18.644], [4.992, 7.107, 18.621], [6.328, 9.073, 19.421], [6.326, 1.202, 19.44], [6.342, 5.135, 19.445], [1.708, 11.04, 19.77], [1.705, 3.164, 19.783], [1.699, 7.102, 19.751], [3.562, 9.07, 19.818], [3.57, 1.203, 19.848], [3.572, 5.134, 19.84], [0.212, 9.069, 20.919], [0.209, 1.197, 20.925], [0.223, 5.128, 20.95], [5.92, 11.04, 21.282], [5.912, 3.164, 21.306], [5.926, 7.106, 21.262]]}}], "notes_on_the_results": {"notes": ["at electron barriers under 0.19 eV the Fermi level is inside r²SCAN's own conduction band, whose electrons may hold the barrier up", "the search could add or remove atoms at the chemical potentials given, as if from a reservoir, and the interface energy includes what that gained; had the two crystals been their only source, with pure elements left over or the alloy's proportions shifted, the same cells would give 1.64 J/m², or less if those elements reacted in turn"]}, "run_times": ["structure search with the learned potential PET-MAD, 3 runs (130 to 182 atoms): 788 to 1,018 s each on 16 vCPUs (AMD EPYC).", "r²SCAN relaxation in our DFT code, 3 runs (130 to 182 atoms): 302 to 597 s each on 16 vCPUs (AMD EPYC, Intel Xeon).", "r²SCAN single point in our DFT code (130 atoms): 2,536 s on 16 vCPUs (Intel Xeon).", "r²SCAN single point in our DFT code (131 atoms): 650 s on 16 vCPUs (Intel Xeon).", "r²SCAN single point in our DFT code (182 atoms): 151 s on 60 vCPUs (AMD EPYC)."]}